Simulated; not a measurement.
{"series": "Ions by the loss of Me from MMe2I2, in the gas", "what_changes": "the central atom, M", "about": "These values are gathered from the members' own records, and the series may have further members that aren't given here. A pair of members is compared in the methods that have both. The methods disagree on it if two put it in opposite orders, each by more than any stated margin, and it's otherwise too close to tell if one is within that margin. Signs are counted likewise. A percentage is null where the mean size is within the margin. Agreement between methods doesn't show that they're right.", "quantities": [{"quantity": "the threshold at 0 K of dissociative attachment, with the electron on what is lost, in eV", "methods_and_checks": ["A threshold is the least energy that an electron has to bring for the parts at rest, with no barrier or resonance calculated, and a negative one means that the step gives out energy. Single points in PySCF, in a triple-zeta basis with diffuse functions (quadruple zeta for CCSD(T)), on ωB97X-D3(BJ) structures, with a shared spin–orbit shift and, unless the value is vertical, zero-point energy. A member may never have been made. Each ion has the lowest form that any start reached. Other isomers weren't searched for, and may lie lower. Thresholds of attachment aren't checked against measurements."], "members": [{"member": "e⁻ + SiMe2I2 → SiMeI2 + CH3⁻", "ωB97M-V": 3.8, "PBE0-D3(BJ)": 3.71, "r²SCAN-D4": 3.57, "B2GP-PLYP-D3(BJ)": 3.73, "CCSD(T)": 3.71}, {"member": "e⁻ + GeMe2I2 → GeMeI2 + CH3⁻", "ωB97M-V": 3.14, "PBE0-D3(BJ)": 3.16, "r²SCAN-D4": 3.01, "B2GP-PLYP-D3(BJ)": 3.2, "CCSD(T)": 3.18}, {"member": "e⁻ + SnMe2I2 → SnMeI2 + CH3⁻", "ωB97M-V": 2.75, "PBE0-D3(BJ)": 2.75, "r²SCAN-D4": 2.6, "B2GP-PLYP-D3(BJ)": 2.76, "CCSD(T)": 2.76}], "agreement": {"margin": 0.05, "all methods": {"on_each_member's_sign": {"agree": 3, "disagree": 0}, "on_each_pair's_order": {"agree": 3, "disagree": 0}}, "PBE0-D3(BJ) against ωB97M-V": {"on_each_member's_sign": {"agree": 3, "disagree": 0}, "on_each_pair's_order": {"agree": 3, "disagree": 0}, "mean_difference": -0.0233, "mean_absolute_difference_as_percent_of_the_mean_size": 1.1, "mean_absolute_difference_in_changes_between_members_as_percent_of_their_mean_size": 10.5}, "r²SCAN-D4 against ωB97M-V": {"on_each_member's_sign": {"agree": 3, "disagree": 0}, "on_each_pair's_order": {"agree": 3, "disagree": 0}, "mean_difference": -0.17, "mean_absolute_difference_as_percent_of_the_mean_size": 5.3, "mean_absolute_difference_in_changes_between_members_as_percent_of_their_mean_size": 9.5}, "B2GP-PLYP-D3(BJ) against ωB97M-V": {"on_each_member's_sign": {"agree": 3, "disagree": 0}, "on_each_pair's_order": {"agree": 3, "disagree": 0}, "mean_difference": 0.0, "mean_absolute_difference_as_percent_of_the_mean_size": 1.4, "mean_absolute_difference_in_changes_between_members_as_percent_of_their_mean_size": 12.4}, "CCSD(T) against ωB97M-V": {"on_each_member's_sign": {"agree": 3, "disagree": 0}, "on_each_pair's_order": {"agree": 3, "disagree": 0}, "mean_difference": -0.0133, "mean_absolute_difference_as_percent_of_the_mean_size": 1.4, "mean_absolute_difference_in_changes_between_members_as_percent_of_their_mean_size": 12.4}}}, {"quantity": "the threshold at 0 K of dissociative ionisation, in eV", "methods_and_checks": ["A threshold is the least energy that an electron has to bring for the parts at rest, with no barrier or resonance calculated, and a negative one means that the step gives out energy. Single points in PySCF, in a triple-zeta basis with diffuse functions (quadruple zeta for CCSD(T)), on ωB97X-D3(BJ) structures, with a shared spin–orbit shift and, unless the value is vertical, zero-point energy. A member may never have been made. Each ion has the lowest form that any start reached. Other isomers weren't searched for, and may lie lower. The check that follows covers only the members that are marked as within it. On 16 measured thresholds of dissociative ionisation (of halomethanes, three hydrides and three carbonyls), ωB97M-V is off by a mean of 0.25 eV (2.1%), which passes the limit of 3% that was set beforehand, as do its trends."], "members": [{"member": "e⁻ + SiMe2I2 → SiMeI2⁺ + CH3 + 2 e⁻", "ωB97M-V": 10.76, "PBE0-D3(BJ)": 10.64, "r²SCAN-D4": 10.47, "B2GP-PLYP-D3(BJ)": 10.59, "CCSD(T)": 10.71}, {"member": "e⁻ + GeMe2I2 → GeMeI2⁺ + CH3 + 2 e⁻", "ωB97M-V": 10.42, "PBE0-D3(BJ)": 10.29, "r²SCAN-D4": 10.14, "B2GP-PLYP-D3(BJ)": 10.28, "CCSD(T)": 10.4}, {"member": "e⁻ + SnMe2I2 → SnMeI2⁺ + CH3 + 2 e⁻", "ωB97M-V": 10.1, "PBE0-D3(BJ)": 9.94, "r²SCAN-D4": 9.8, "B2GP-PLYP-D3(BJ)": 9.92, "CCSD(T)": 10.04}], "agreement": {"margin": 0.05, "all methods": {"on_each_member's_sign": {"agree": 3, "disagree": 0}, "on_each_pair's_order": {"agree": 3, "disagree": 0}}, "PBE0-D3(BJ) against ωB97M-V": {"on_each_member's_sign": {"agree": 3, "disagree": 0}, "on_each_pair's_order": {"agree": 3, "disagree": 0}, "mean_difference": -0.137, "mean_absolute_difference_as_percent_of_the_mean_size": 1.3, "mean_absolute_difference_in_changes_between_members_as_percent_of_their_mean_size": 6.1}, "r²SCAN-D4 against ωB97M-V": {"on_each_member's_sign": {"agree": 3, "disagree": 0}, "on_each_pair's_order": {"agree": 3, "disagree": 0}, "mean_difference": -0.29, "mean_absolute_difference_as_percent_of_the_mean_size": 2.8, "mean_absolute_difference_in_changes_between_members_as_percent_of_their_mean_size": 3.0}, "B2GP-PLYP-D3(BJ) against ωB97M-V": {"on_each_member's_sign": {"agree": 3, "disagree": 0}, "on_each_pair's_order": {"agree": 3, "disagree": 0}, "mean_difference": -0.163, "mean_absolute_difference_as_percent_of_the_mean_size": 1.6, "mean_absolute_difference_in_changes_between_members_as_percent_of_their_mean_size": 6.1}, "CCSD(T) against ωB97M-V": {"on_each_member's_sign": {"agree": 3, "disagree": 0}, "on_each_pair's_order": {"agree": 3, "disagree": 0}, "mean_difference": -0.0433, "mean_absolute_difference_as_percent_of_the_mean_size": 0.4, "mean_absolute_difference_in_changes_between_members_as_percent_of_their_mean_size": 6.1}}}, {"quantity": "the threshold at 0 K of dissociative attachment, with the electron on what remains, in eV", "methods_and_checks": ["A threshold is the least energy that an electron has to bring for the parts at rest, with no barrier or resonance calculated, and a negative one means that the step gives out energy. Single points in PySCF, in a triple-zeta basis with diffuse functions (quadruple zeta for CCSD(T)), on ωB97X-D3(BJ) structures, with a shared spin–orbit shift and, unless the value is vertical, zero-point energy. A member may never have been made. Each ion has the lowest form that any start reached. Other isomers weren't searched for, and may lie lower. Thresholds of attachment aren't checked against measurements."], "members": [{"member": "e⁻ + SiMe2I2 → SiMeI2⁻ + CH3", "ωB97M-V": 1.14, "PBE0-D3(BJ)": 1.16, "r²SCAN-D4": 1.05, "B2GP-PLYP-D3(BJ)": 1.16, "CCSD(T)": 1.13}, {"member": "e⁻ + GeMe2I2 → GeMeI2⁻ + CH3", "ωB97M-V": 0.07, "PBE0-D3(BJ)": 0.11, "r²SCAN-D4": -0.06, "B2GP-PLYP-D3(BJ)": 0.14, "CCSD(T)": 0.12}, {"member": "e⁻ + SnMe2I2 → SnMeI2⁻ + CH3", "ωB97M-V": -0.44, "PBE0-D3(BJ)": -0.44, "r²SCAN-D4": -0.63, "B2GP-PLYP-D3(BJ)": -0.49, "CCSD(T)": -0.45}], "agreement": {"margin": 0.05, "all methods": {"on_each_member's_sign": {"agree": 2, "disagree": 1}, "on_each_pair's_order": {"agree": 3, "disagree": 0}}, "PBE0-D3(BJ) against ωB97M-V": {"on_each_member's_sign": {"agree": 3, "disagree": 0}, "on_each_pair's_order": {"agree": 3, "disagree": 0}, "mean_difference": 0.02, "mean_absolute_difference_as_percent_of_the_mean_size": 3.6, "mean_absolute_difference_in_changes_between_members_as_percent_of_their_mean_size": 2.5}, "r²SCAN-D4 against ωB97M-V": {"on_each_member's_sign": {"agree": 2, "disagree": 1}, "on_each_pair's_order": {"agree": 3, "disagree": 0}, "mean_difference": -0.137, "mean_absolute_difference_as_percent_of_the_mean_size": 24.8, "mean_absolute_difference_in_changes_between_members_as_percent_of_their_mean_size": 6.3}, "B2GP-PLYP-D3(BJ) against ωB97M-V": {"on_each_member's_sign": {"agree": 3, "disagree": 0}, "on_each_pair's_order": {"agree": 3, "disagree": 0}, "mean_difference": 0.0133, "mean_absolute_difference_as_percent_of_the_mean_size": 8.5, "mean_absolute_difference_in_changes_between_members_as_percent_of_their_mean_size": 7.6}, "CCSD(T) against ωB97M-V": {"on_each_member's_sign": {"agree": 3, "disagree": 0}, "on_each_pair's_order": {"agree": 3, "disagree": 0}, "mean_difference": 0.01, "mean_absolute_difference_as_percent_of_the_mean_size": 4.2, "mean_absolute_difference_in_changes_between_members_as_percent_of_their_mean_size": 3.8}}}]}